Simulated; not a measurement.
{"formula": "Na2PbNpS4", "space_group": "P2/m", "property": "Bader charges", "method": {"name": "r²SCAN, with Bader's analysis of the density", "program": "our DFT code", "known_error": "In our tests on over 100 crystals, our DFT code's and VASP's mean charges of an element differed by 0.01 e in the median, and by about 0.3 e at most, in perchlorates, where our DFT code's match a calculation with all the electrons."}, "notes": ["Sites are numbered by element in the order of the structure's list, and are given only where an element's atoms differ by 0.05 e or more.", "A Bader charge is not an oxidation state: in a salt it's usually smaller, and in an alloy it also counts how the atoms share the space.", "Our own script averages the atoms' charges, and gives any maximum of the density on a bond between two like atoms of a non-metal or metalloid to those atoms.", "The values leave out spin–orbit coupling.", "The remaining notes are on the crystal's structure and ground state.", "A partly filled 5f shell has several states in r²SCAN, and a calculation can end in one that is up to 0.1 eV per atom above the lowest, with another gap and another ranking of the magnetic orders.", "The ground state's moments on neptunium are the spins alone, without the orbital moments that spin–orbit coupling brings. The real moments on neptunium, and their order, may be quite different, or they may vanish.", "r²SCAN puts the filled 5f levels of neptunium too high and the empty ones too low, so the real gap may be much wider than r²SCAN's.", "r²SCAN can choose the wrong magnetic order, or give one to a crystal that really has none."], "caution": "The crystal's structure or ground state is in some doubt; see the notes after the results.", "values": {"mean_charges_e": {"Na": 0.87, "Pb": 1.05, "Np": 2.04, "S": -1.21}, "charges_of_unlike_sites_e": {"S1": -1.18, "S2": -1.24}, "mean_basin_volumes_Å3": {"Na": 9.8, "Pb": 24.1, "Np": 19.5, "S": 32.7}}, "structure": {"cell": {"a": 6.979, "b": 4.083, "c": 7.219, "beta": 109.43}, "sites": [["Na", "1a", 0, 0, 0], ["Na", "1f", 0, 0.5, 0.5], ["Pb", "1e", 0.5, 0.5, 0], ["Np", "1g", 0.5, 0, 0.5], ["S", "2m", 0.2662, 0, 0.7258], ["S", "2n", 0.2698, 0.5, 0.2739]], "relaxed_in": "r²SCAN", "starting_structure": "a calculated one from the Alexandria database"}, "ground_state": {"method": "r²SCAN", "program": "our DFT code", "energy_above_hull_meV_per_atom": 20, "magnetic_order": "antiferromagnetic", "kind_of_order_is_decided_in_this_method": false}, "notes_on_the_results": {"notes": ["The remaining notes are on the crystal's structure and ground state.", "The magnetic order is undecided, since the lowest states are too close to rank with confidence.", "The gap depends on the order: in r²SCAN and on the same k-points, another state, with a net moment of 3.0 μB per formula unit, has a gap that is 0.13 eV narrower."]}, "run_times": {"this_property": ["Our DFT code, r²SCAN single point with Bader charges (16 atoms, 112 k-points, spin-polarised): 93 s on 16 vCPUs (Intel Xeon)."]}}